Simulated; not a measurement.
{"formula": "Li2CaGeO4", "space_group": "I-42m", "property": "point defect", "of": {"defect": "Li vacancy"}, "method": {"name": "HSE06 supercell at one k-point, with the atoms held where r²SCAN left them after a search in PBEsol, and corrected for its size", "program": "VASP 6.6.1, with our DFT code for the band gap and the permittivities, and pydefect 0.10.1 for the correction", "known_error": "This sort of defect wasn't checked systematically, but donors' levels deeper than 0.1 eV were 0.3 eV from measured ones on average, and anion vacancies' 0.5 eV; it binds localised holes less deeply than our study in r²SCAN, by up to 2 eV in the widest gaps."}, "notes": ["Charges from +3 to −1 were calculated, in a supercell of 64 atoms whose images lie 9.8 Å apart. There, at one mean-value k-point, away from Γ, VASP relaxed 13 defect structures with PBEsol, and then, with r²SCAN, the best at each charge that the defect held. A relaxation stops, often at its first step in the second functional, once it is predicted to gain under 4 meV more in the first or 8 meV in the second, and that gain is counted. One that runs out of steps may have up to 50 meV left. The size correction (after Kumagai and Oba) uses a static permittivity of 8.2 to 12.1 by axis.", "Only the nearest neighbours are listed, so longer bonds may be left out.", "The remaining notes are on the crystal's structure and ground state.", "The gap in r²SCAN is typically 20 to 30% too narrow, by our tests."], "caution": "Some of these results are doubtful; see the notes after them.", "values": {"host_band_gap_eV": 6.17, "stable_charges": [1, 0, -1], "further_charges_may_be_stable": true, "transition_levels": [{"charges": "+1/0", "above_valence_band_eV": 0.61, "below_conduction_band_eV": 5.57}, {"charges": "0/-1", "above_valence_band_eV": 0.83, "below_conduction_band_eV": 5.35}]}, "structure": {"cell": {"a": 5.124, "c": 6.583}, "sites": [["Li", "4d", 0, 0.5, 0.25], ["Ca", "2a", 0, 0, 0], ["Ge", "2b", 0, 0, 0.5], ["O", "8i", 0.2019, 0.2019, 0.3508]], "relaxed_in": "r²SCAN", "starting_structure": "a measured one from the Crystallography Open Database"}, "ground_state": {"method": "r²SCAN", "program": "our DFT code", "energy_above_hull_meV_per_atom": 0, "magnetic_order": "none"}, "notes_on_the_results": {"notes": ["VASP then ran HSE06 on three of the defect's structures and on the perfect cell, with the atoms held. Those are the states that were stable in r²SCAN or might become so, and the hybrid hasn't tested any other charge. The valence-band top is the perfect cell's highest level, moved by r²SCAN's step from its k-point to the true top, and the gap of 6.2 eV is HSE06's by our DFT code.", "As the Fermi level rises through the gap, the defect's charge goes from +1 to 0, then −1. (+1/0) lies 0.61 eV above the valence-band top and 5.57 eV below the conduction-band bottom. (0/−1) lies 0.83 eV above the valence-band top and 5.35 eV below the conduction-band bottom.", "Counting from the valence-band top, the study from r²SCAN's energies, in the same gap, has (0/−1) at 1.52 eV. That study's energy at a charge of 0 isn't plain r²SCAN's, whose self-interaction tends to spread a carrier. The trapped hole's energy is taken from its orbital, as calculated in the same structure without that carrier.", "At a charge of −1, its 4 nearest O (at first 1.96 Å away) move about 0.1 Å outwards. At a charge of 0, with one unpaired electron and 69% of the atoms' spin on one O, its 4 nearest O (at first 1.96 Å away) move about 0.1 Å outwards. At a charge of +1, one O atom nearby moves 1.3 Å, and then has 1 O at 1.53 Å.", "At a charge of +1, HSE06 leaves a force of 1.0 eV/Å, net of any in the perfect cell, on an atom, so that state might gain up to some tenths of an eV by relaxing. With self-interaction taken out, the study in r²SCAN traps a hole 1.52 eV from the valence-band top, at a charge of 0. Methods can differ by half an eV or more on such a carrier, even on one structure.", "No starting structure put a second hole into the first one's distortion, so a state with two may lie lower than any here, which would deepen its level or add one.", "The study in r²SCAN has these doubts, which the hybrid hasn't tested. With the Fermi level at the valence-band top, Ge on Li's site and a distant vacancy of Ge together cost 3.2 eV less, so there this vacancy may turn into such a pair.", "The charge 0 is stable by only 0.11 eV, which is within this method's error, so it may not be stable at all. In the study in r²SCAN, the last hole at a charge of +1 is bound hardly more deeply, if at all, than one that traps itself in the perfect crystal, which gains 0.67 eV with its self-interaction avoided. So it may belong or pass to the host, and that charge may not be stable. HSE06 often makes so wide a gap too narrow, by a few tenths of an eV or, in the widest, by over 2 eV, so levels may lie further from one edge or both than is given, and one just inside the true gap may be missed."]}, "run_times": {"this_property": ["Our DFT code, r²SCAN single point (8 atoms, 5×5×5 k-mesh): 5 s on 4 vCPUs (AMD EPYC).", "Our DFT code, HSE06 single point with band energies (8 atoms, 75 k-points, bands at 3 k-points): 18 s on 16 vCPUs (AMD EPYC).", "Our DFT code, r²SCAN single point with band energies (8 atoms, 6×6×6 k-mesh, bands at 4 k-points): 7 s on 4 vCPUs (AMD EPYC).", "Our DFT code, r²SCAN DFPT Γ-point phonons, permittivity and Born charges with their ground state (8 atoms, 5×5×5 k-mesh, further k-points of its own for the field's response): 22 s on 4 vCPUs (AMD EPYC).", "pydefect, finite-size charge corrections, 19 runs: 2 to 3 s each on 4 vCPUs, summing to 41 s.", "Its runs, timed or not, include those on the perfect crystal, and the semilocal search for the defect's structures."]}}